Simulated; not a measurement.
{"formula": "Mg5RhIr2", "space_group": "Pbam", "property": "Bader charges", "method": {"name": "r²SCAN, with Bader's analysis of the density", "program": "our DFT code", "known_error": "In our tests on over 100 crystals, our DFT code's and VASP's mean charges of an element differed by 0.01 e in the median, and by about 0.3 e at most, in perchlorates, where our DFT code's match a calculation with all the electrons."}, "notes": ["A Bader charge is not an oxidation state: in a salt it's usually smaller, and in an alloy it also counts how the atoms share the space.", "Our own script averages the atoms' charges, and gives any maximum of the density on a bond between two like atoms of a non-metal or metalloid to those atoms.", "Electrons between the atoms, as in an electride, count as an atom's unless the density has a maximum there.", "The values leave out spin–orbit coupling."], "values": {"mean_charges_e": {"Mg": 1.56, "Rh": -2.1, "Ir": -2.84}, "mean_basin_volumes_Å3": {"Mg": 5.6, "Rh": 28.7, "Ir": 34.9}}, "structure": {"cell": {"a": 5.454, "b": 10.606, "c": 4.369}, "sites": [["Mg", "2a", 0, 0, 0], ["Mg", "4g", 0.1186, 0.2644, 0], ["Mg", "4h", 0.1662, 0.6076, 0.5], ["Rh", "2c", 0, 0.5, 0], ["Ir", "4h", 0.1614, 0.8652, 0.5]], "relaxed_in": "r²SCAN", "starting_structure": "a calculated one from the Alexandria database"}, "ground_state": {"method": "r²SCAN", "program": "our DFT code", "energy_above_hull_meV_per_atom": 53, "magnetic_order": "none"}, "run_times": {"this_property": ["Our DFT code, r²SCAN single point with Bader charges (16 atoms, 378 k-points): 22 s on 16 vCPUs (Intel Xeon)."]}}